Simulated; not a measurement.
{"formula": "Sr2Pt3In5", "space_group": "Cmc2_1", "property": "orbital make-up of the electronic states", "method": {"name": "r²SCAN, with Löwdin's projections of the states", "program": "our DFT code", "known_error": "In our tests on 61 crystals, our DFT code and VASP agreed within 0.05 eV on a centre and 1 point on a share nine times in ten, but another choice of orbitals often changes a share by 10 to 60% of itself, and typically moves a centre by 0.1 eV, or by 0.3 for an early metal's d and 0.7 for a metal's p."}, "notes": ["Our DFT code projects the states on free atoms' orbitals, made orthogonal by Löwdin's method, and our own script averages over energy, so counts and shares are approximate.", "A shell's centre is the mean energy of the middle 80% of its filled states, over all its element's atoms, and its marks are the means around their 10% and 90% points. Its count includes its share of the bonds, so a formally empty shell has one too.", "Energies are from the Fermi level, and states are counted down to −12 eV, or −17 for In 5s and In 5p. A shell may have gaps between its marks, so its centre is a mean and needn't be a level. Weight in a distant band can pull a mark far out, and the centre too.", "Densities of states are of both spins, and are converged to about 5%, except beside narrow peaks and in dips. Those at the Fermi level are averaged over about 0.1 eV, so beside a steep edge they take in its tail.", "The rest of the states lies in shells that aren't named, such as most elements' outer s, or in no orbital, as between the atoms. Most metals' empty p shells aren't projected on, so their neighbours' counts and shares take in part of that weight.", "The empty d shell of Sr is projected on for the shares, and not for the counts.", "The d shell of Sr is wide enough to take in part of the neighbours' states, so its weight at the Fermi level can be too high.", "These states are calculated without spin–orbit coupling, which would split In 5p and Pt 5d."], "values": {"filled_shells": {"Pt 5d": {"electrons_per_atom": 9.2, "centre_eV": -3.13, "lower_mark_eV": -4.3, "upper_mark_eV": -2.0}, "In 5s": {"electrons_per_atom": 1.3, "centre_eV": -5.57, "lower_mark_eV": -8.1, "upper_mark_eV": -1.4}, "In 5p": {"electrons_per_atom": 2.1, "centre_eV": -2.94, "lower_mark_eV": -6.6, "upper_mark_eV": -0.4}}, "states_at_the_fermi_level_per_eV_per_atom": 0.5, "mean_states_per_eV_per_atom_in_ranges_from_the_fermi_level": {"−1.5 to 0 eV": 0.43, "−0.3 to 0 eV": 0.49, "0 to 0.3 eV": 0.49, "0 to 1.5 eV": 0.38}, "shares_at_the_fermi_level_percent": {"In 5p": 51, "Sr 4d": 17, "Pt 5d": 16, "In 5s": 7, "the rest": 8}, "states_at_the_fermi_level_per_eV_per_atom_of_its_element": {"Sr 4d": 0.43, "Pt 5d": 0.27, "In 5s": 0.073, "In 5p": 0.51}}, "structure": {"cell": {"a": 4.615, "b": 26.828, "c": 7.455}, "sites": [["Sr", "4a", 0, 0.0229, 0], ["Sr", "4a", 0, 0.3247, 0.067], ["Pt", "4a", 0, 0.1093, 0.7513], ["Pt", "4a", 0, 0.2719, 0.5783], ["Pt", "4a", 0, 0.4505, 0.7899], ["In", "4a", 0, 0.0996, 0.3721], ["In", "4a", 0, 0.2065, 0.8747], ["In", "4a", 0, 0.21, 0.2752], ["In", "4a", 0, 0.3743, 0.5211], ["In", "4a", 0, 0.4478, 0.1716]], "relaxed_in": "r²SCAN", "starting_structure": "a calculated one from the Alexandria database"}, "ground_state": {"method": "r²SCAN", "program": "our DFT code", "energy_above_hull_meV_per_atom": 35, "magnetic_order": "none"}, "notes_on_the_results": {"notes": ["Within 1.5 eV of the Fermi level the density of states, per eV and atom and averaged over about 0.1 eV, is highest (0.51) at −0.05 eV. Within 1.5 eV of the Fermi level it is lowest (0.23) at the upper end of that range."]}, "run_times": {"this_property": ["Our DFT code, r²SCAN single point with density of states, 2 runs (20 atoms, 320 k-points, 2,025-point k-mesh for the density of states): 4.5 to 4.9 min each on 16 vCPUs (AMD EPYC).", "Of these, the runs added for the analysis of the shells (methods run: r²SCAN) used 79 vCPU-minutes.", "Of these, the runs added for the analysis of the Fermi level (methods run: r²SCAN) used 72 vCPU-minutes.", "A calculation may also rest on runs that weren't added for it."]}}